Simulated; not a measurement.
{"formula": "Cs2VAs2", "space_group": "Ibam", "property": "band gap", "method": {"name": "HSE06, without phonons or spin–orbit coupling", "program": "dft", "known_error": "In our tests on 44 magnetic insulators of 3d metals, HSE06 missed the measured gap, mostly an edge of absorption, by 0.7 eV on average, and was usually too wide."}, "notes": ["Whether the gap is direct is judged in the zone of the magnetic cell, which is twice as large as the crystal's primitive cell and folds its bands.", "HSE06 can open a false gap in a magnetic chalcogenide, pnictide or intermetallic compound of V, Cr, Fe, Co or Ni that is really a metal, or make a real gap far too wide: in one of our tests three times the measured one.", "The remaining notes are on the crystal's structure and ground state.", "r²SCAN+rVV10 can choose the wrong magnetic order, or give one to a crystal that really has none."], "caution": "The crystal's structure or ground state is in some doubt; see the notes after the results.", "values": {"band_gap_eV": 0.76, "gap_type": "direct", "least_direct_gap_eV": 0.76}, "structure": {"cell": {"a": 7.743, "b": 14.404, "c": 6.321}, "sites": [["Cs", "8j", 0.1505, 0.3455, 0], ["V", "4a", 0, 0, 0.25], ["As", "8j", 0.1668, 0.0899, 0]], "relaxed_in": "r²SCAN+rVV10", "starting_structure": "a calculated one from the Open Quantum Materials Database"}, "ground_state": {"method": "r²SCAN+rVV10", "program": "dft", "energy_above_hull_meV_per_atom": 0, "band_gap_eV": 0.16, "magnetic_order": "antiferromagnetic", "kind_of_order_is_decided_in_this_method": false}, "notes_on_the_results": {"notes": ["The remaining notes are on the crystal's structure and ground state.", "The magnetic order is undecided, since the lowest states are too close to rank with confidence.", "Calculated moments can open a gap as narrow as this crystal's in one that is really a metal, as r²SCAN's do in TaSe₂, though a real gap may also be wider."]}, "run_times": {"this_property": ["HSE06 single point with band energies, 2 runs (20 atoms, 15 k-points, spin-polarised): 95 s (bands at 5 k-points) and 2.2 min (bands at 7 k-points) on 32 vCPUs (Intel Xeon).", "HSE06 single point (20 atoms, 15 k-points, spin-polarised): 51 s on 32 vCPUs (Intel Xeon).", "Together these used 2.5 vCPU-hours."]}}